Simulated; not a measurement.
{"property": "hyperfine couplings of a paramagnetic defect, as ESR and ENDOR would see them", "host": "4H-SiC", "formula": "SiC", "defect": "Fe on a site of Si", "symbol": "Fe_Si", "charge": 1, "spin_S": "3/2", "lies_on": "the hexagonal site of Si", "method": "Every coupling is calculated by DFT, and not measured, in the plane-wave PAW program VASP 6.6.1 (a patched build), with the tensors as in Szász, Hornos, Marsman and Gali (Phys. Rev. B 88, 075202). Each is under its method's name: the screened hybrid HSE06; DD-PBE0, an unscreened hybrid with a share of 1/ε∞ = 0.151 of exact exchange (with ε∞ from r²SCAN in our DFT code); the meta-GGA r²SCAN; or the GGA PBEsol. With less exact exchange a trapped carrier tends to spread further. The cell has 160 sites, on r²SCAN's lattice from our DFT code, with the Γ point alone, a cutoff of 400 eV and the PAW files C, Fe_pv and Si_GW. The starting structure and the spin came from an earlier search over sites, shapes and spins, in r²SCAN and HSE06 in our DFT code. HSE06 relaxed it at that spin, aiming at forces under 0.05 eV/Å. Each method was then made self-consistent at that one structure and spin, from HSE06's orbitals. To show the one k-point's error, which is probably smaller in the hybrids, PBEsol was also run on a 2×2×2 Monkhorst–Pack mesh. The contact term includes VASP's perturbative term for the core's polarisation at C and Fe, which VASP finds with a GGA's potential in every method. It leaves out the frozen core's polarisation at Si. No zero-field splitting is given, since this method can't give one for spins on heavier atoms or on separate anions. The calculation is scalar-relativistic, with no spin–orbit coupling, and so has no g shift and no orbital term. It has no vibrations either. Nuclear spins, moments and abundances are from EasySpin's table, after Stone (IAEA INDC(NDS)-0658 and 0650).", "lab_check": "For transition-metal guests' own nuclei, the method missed its check against 28 measured couplings: HSE06's median error in a coupling's size was 39%, with 8 within 30%. DD-PBE0's was 39%, r²SCAN's 51% and PBEsol's 48%. Even the 16 d³ and d⁵ ions of V to Fe, which have little orbital moment, were all too small in size in HSE06, by 30 to 57%. The 5 d⁷ and d⁸ ions of Co, Ni and Cu, whose orbital term is left out, were all too large, by 15 to 216%. For nuclei other than transition-metal guests' own, the method passed its check against 73 measured couplings of 45 centres: HSE06's median error in a coupling's size was 7%, with 65 within 30%. DD-PBE0's was 7%, r²SCAN's 10% and PBEsol's 19%. HSE06's median error in 16 measured quadrupole couplings' sizes was 8%, and 58 of 71 centres had the point group of their source's model. Signs weren't checked, and many of the measured values were read from abstracts or from others' tables. Another 8 measured centres have no finished calculation.", "known_error": "In tests in HSE06 on a few centres, the largest coupling of the atom with the most spin changed by up to 7% in a cell twice as large (5 centres, in SiC, AlN, Si₃N₄ and HfO₂), by up to 3% with a higher cutoff and finer grids (9 centres), and by under 1% when relaxed further (10). In the first two of those tests, weaker couplings changed by up to 11% and 6%. All of those were at the Γ point. For five more centres in smaller cells of InGaZnO₄, In₂O₃ and ZnO, three of them at a mean-value point, the higher cutoff and finer grids changed none by over 4%. In narrower gaps the spin reaches further, and the errors are larger: for Se⁺ in Si, in PBEsol, 512 sites on a mesh changed the nearest Si's coupling by about 20%, and a weaker one by over a factor of two. Each PAW file was tested on a few small radicals or free ions, against all-electron X2C in PySCF in the same functional, with the coupling's operator by our own code. Each isotope below has VASP's error in a for the worst test with s-like spin, and for the worst with pure p or d spin, whose a comes from polarisation alone, where there was such a test. Those errors are percentages of the all-electron HSE06 value, and a positive one lies on the side away from zero. With p or d spin, much of r²SCAN's and PBEsol's difference from HSE06 in a is this error in the core's treatment, so b and the atoms' spins compare the functionals more fairly. The field gradients weren't tested in that way. Quadrupole couplings of B, Zn, Ga, Ge and In may be somewhat off. Searching 47 defects again, with three times the random moves, found a state that was over 0.1 eV lower at 5 of their 154 stable charges (3%), all in oxides.", "definitions": "Couplings are for H = S·A·I, with the state's whole spin S, and include the sign of the isotope's magnetic moment. The isotropic part a is the contact term. The axial part b is half of the dipolar principal value of largest size, so an axial tensor has a + 2b along its axis and a − b across it. At g = 2, 28.0 MHz splits a line by 1 mT. Vzz is the electric field gradient's principal value of largest size, and η is |Vxx − Vyy|/|Vzz|. In the methods other than HSE06, b and Vzz are from the principal values whose axes lie nearest to HSE06's. An atom's spin is the net spin, in electrons, of all the space that is nearer to it than to any other atom, so a vacancy's is shared among its neighbours. The parts by angular momentum are those within its PAW sphere, which misses much of a diffuse orbital and can take in some of a neighbour's. Places are in Å from the defect's middle. They and the axes are in the Cartesian frame of the primitive cell below. A small v is a vacancy.", "notes": ["Another state, with S = 1/2, was relaxed too, and in HSE06 lies 0.08 eV above this one, which is too close to tell which is the ground state.", "In PBEsol and PBEsol on the mesh a level is partly filled, or a filled one lies above an empty one, so there the state isn't a gapped ground state at this spin.", "Spin lies in the d shell of Fe. Except in high-spin d⁵ and octahedral d³, the missing orbital term can change its couplings by up to a factor of three, or even their sign."], "structure_in_HSE06": {"in_words": "One Fe lies on a 4-fold site of Si, with 4 C at 1.94 to 1.95 Å.", "atoms_as_element_x_y_z_spin": ["Fe 0.00 0.00 0.00 3.29", "C 0.01 0.01 1.94 0.16", "C 0.00 -1.82 -0.70 -0.14", "C -1.57 0.91 -0.70 -0.14", "C 1.58 0.91 -0.69 -0.14"]}, "spin_on_all_atoms_by_element": {"HSE06": {"C": -0.48, "Fe": 3.29, "Si": 0.19}, "DD-PBE0": {"C": -0.22, "Fe": 3.01, "Si": 0.21}, "r²SCAN": {"C": -0.14, "Fe": 2.91, "Si": 0.23}, "PBEsol": {"C": 0.2, "Fe": 2.52, "Si": 0.28}, "PBEsol on the mesh": {"C": 0.24, "Fe": 2.49, "Si": 0.27}}, "isotopes": {"⁵⁷Fe": {"I": "1/2", "γ/2π_MHz/T": 1.379, "natural_abundance_percent": 2.119, "tests_on_radicals": {"with pure d spin": {"all_electron_a_in_HSE06_MHz": -40.0, "VASP's_error_percent": {"HSE06": -3, "r²SCAN": 23, "PBEsol": 2}}}}, "¹³C": {"I": "1/2", "γ/2π_MHz/T": 10.708, "natural_abundance_percent": 1.07, "tests_on_radicals": {"with s-like spin": {"all_electron_a_in_HSE06_MHz": 288, "VASP's_error_percent": {"HSE06": 1, "r²SCAN": 9, "PBEsol": 5}}, "with pure p spin": {"all_electron_a_in_HSE06_MHz": 83.2, "VASP's_error_percent": {"HSE06": 5, "r²SCAN": 40, "PBEsol": 19}}, "VASP's_error_in_b_in_HSE06_percent": 3}}, "²⁹Si": {"I": "1/2", "γ/2π_MHz/T": -8.465, "natural_abundance_percent": 4.6832, "tests_on_radicals": {"with s-like spin": {"all_electron_a_in_HSE06_MHz": -416, "VASP's_error_percent": {"HSE06": 1, "r²SCAN": -5, "PBEsol": 2}}, "with pure p spin": {"all_electron_a_in_HSE06_MHz": -145, "VASP's_error_percent": {"HSE06": 3, "r²SCAN": -15, "PBEsol": 8}}, "VASP's_error_in_b_in_HSE06_percent": -1}}}, "about_the_shells": "No symmetry was imposed on the runs. The approximate point group has those of the crystal's operations that keep the nearby atoms within 0.07 Å (0.2 Å in a flexible network, if its bonds match), and the main spins and their couplings within 15%, in HSE06 or on a mesh if one was run. Spins and tensors are averaged over it, since the supercell and its k-point often have less symmetry than the defect. Where they split like nuclei by more than that, the group found is too low. A shell is the nuclei of one element that lie about as far from the defect's middle and whose principal values match within about 5% of the largest, by symmetry or by chance. Its values are their mean, and its place, neighbours and axis are those of one of them. Only the defect's own atoms, those with the most spin and the most strongly coupled are given, and none that lies nearly as close to the defect's image in the next cell. The values are for one frozen structure, whose spin can be gathered on fewer atoms than ESR finds. A real centre that hops or tunnels between like distortions shows their average, and one on another of the host's sites may differ.", "approximate_point_group": "C3v", "shells": [{"nucleus": "⁵⁷Fe", "count": 1, "role": "the defect's own and the one with the most spin in HSE06", "place_Å": "0.00 0.00 0.00", "neighbours": "4 C at 1.94 to 1.95 Å", "spin_on_each_atom": {"HSE06": 3.291, "DD-PBE0": 3.011, "r²SCAN": 2.913, "PBEsol": 2.525, "PBEsol on the mesh": 2.494}, "spin_in_its_sphere_in_HSE06": {"s": 0.024, "p": 0.038, "d": 3.12}, "isotropic_a_MHz": {"HSE06": -8.64, "DD-PBE0": -8.57, "r²SCAN": -4.13, "PBEsol": -7.99, "PBEsol on the mesh": -7.91}, "core's_part_of_a_in_HSE06_MHz": -35.3, "axial_b_MHz": {"HSE06": 3.23, "DD-PBE0": 3.49, "r²SCAN": 3.46, "PBEsol": 3.67, "PBEsol on the mesh": 3.7}, "principal_values_in_HSE06_MHz": [-11.9, -11.9, -2.17], "axis_of_b_in_HSE06": "0.00 0.00 1.00"}, {"nucleus": "¹³C", "count": 1, "place_Å": "0.01 0.01 1.94", "from_the_nearest_atom_with_the_most_spin_Å": 1.94, "neighbours": "3 Si at 1.87 to 1.88 Å and 1 Fe at 1.94 Å", "spin_on_each_atom": {"HSE06": 0.156, "DD-PBE0": 0.171, "r²SCAN": 0.179, "PBEsol": 0.188, "PBEsol on the mesh": 0.187}, "spin_in_its_sphere_in_HSE06": {"s": 0.007, "p": 0.067}, "isotropic_a_MHz": {"HSE06": 13.0, "DD-PBE0": 12.0, "r²SCAN": 15.3, "PBEsol": 9.42, "PBEsol on the mesh": 10.5}, "core's_part_of_a_in_HSE06_MHz": -4.66, "axial_b_MHz": {"HSE06": 6.02, "DD-PBE0": 5.88, "r²SCAN": 6.02, "PBEsol": 4.78, "PBEsol on the mesh": 4.79}, "principal_values_in_HSE06_MHz": [25.1, 7.02, 7.02], "axis_of_b_in_HSE06": "0.00 0.00 1.00"}, {"nucleus": "¹³C", "count": 3, "place_Å": "0.00 -1.82 -0.70", "from_the_nearest_atom_with_the_most_spin_Å": 1.95, "neighbours": "3 Si at 1.89 to 1.91 Å and 1 Fe at 1.95 Å", "spin_on_each_atom": {"HSE06": -0.143, "DD-PBE0": -0.084, "r²SCAN": -0.061, "PBEsol": 0.001, "PBEsol on the mesh": 0.0}, "spin_in_its_sphere_in_HSE06": {"s": -0.007, "p": -0.095}, "isotropic_a_MHz": {"HSE06": -8.32, "DD-PBE0": -6.6, "r²SCAN": -6.24, "PBEsol": -4.81, "PBEsol on the mesh": -5.25}, "core's_part_of_a_in_HSE06_MHz": 6.23, "axial_b_MHz": {"HSE06": -4.74, "DD-PBE0": -3.38, "r²SCAN": -2.9, "PBEsol": -1.81, "PBEsol on the mesh": -1.95}, "principal_values_in_HSE06_MHz": [-17.8, -5.13, -2.04], "axis_of_b_in_HSE06": "0.00 1.00 0.04"}, {"nucleus": "²⁹Si", "count": 3, "place_Å": "1.54 0.89 -2.58", "from_the_nearest_atom_with_the_most_spin_Å": 3.13, "neighbours": "4 C at 1.87 to 1.89 Å", "spin_on_each_atom": {"HSE06": 0.021, "DD-PBE0": 0.022, "r²SCAN": 0.023, "PBEsol": 0.026, "PBEsol on the mesh": 0.025}, "spin_in_its_sphere_in_HSE06": {"s": 0.004, "p": 0.01}, "isotropic_a_MHz": {"HSE06": -11.8, "DD-PBE0": -11.5, "r²SCAN": -12.2, "PBEsol": -12.0, "PBEsol on the mesh": -11.4}, "axial_b_MHz": {"HSE06": -1.26, "DD-PBE0": -1.3, "r²SCAN": -1.29, "PBEsol": -1.37, "PBEsol on the mesh": -1.41}, "principal_values_in_HSE06_MHz": [-14.3, -10.8, -10.3], "axis_of_b_in_HSE06": "-0.10 -0.06 0.99"}, {"nucleus": "²⁹Si", "count": 6, "place_Å": "-3.09 -0.02 -0.01", "from_the_nearest_atom_with_the_most_spin_Å": 3.09, "neighbours": "4 C at 1.87 to 1.91 Å", "spin_on_each_atom": {"HSE06": 0.01, "DD-PBE0": 0.011, "r²SCAN": 0.013, "PBEsol": 0.015, "PBEsol on the mesh": 0.014}, "spin_in_its_sphere_in_HSE06": {"s": 0.003, "p": 0.006, "d": -0.002}, "isotropic_a_MHz": {"HSE06": -9.9, "DD-PBE0": -8.89, "r²SCAN": -9.3, "PBEsol": -7.77, "PBEsol on the mesh": -6.9}, "axial_b_MHz": {"HSE06": -0.67, "DD-PBE0": -0.78, "r²SCAN": -0.83, "PBEsol": -1.01, "PBEsol on the mesh": -1.04}, "principal_values_in_HSE06_MHz": [-11.2, -9.54, -8.92], "axis_of_b_in_HSE06": "0.94 0.27 -0.22"}, {"nucleus": "²⁹Si", "count": 3, "place_Å": "0.01 -1.78 2.51", "from_the_nearest_atom_with_the_most_spin_Å": 3.08, "neighbours": "4 C at 1.88 to 1.89 Å", "spin_on_each_atom": {"HSE06": 0.016, "DD-PBE0": 0.017, "r²SCAN": 0.017, "PBEsol": 0.021, "PBEsol on the mesh": 0.021}, "spin_in_its_sphere_in_HSE06": {"s": 0.001, "p": 0.003, "d": 0.004}, "isotropic_a_MHz": {"HSE06": -2.48, "DD-PBE0": -2.01, "r²SCAN": -1.73, "PBEsol": -1.53, "PBEsol on the mesh": -1.54}, "axial_b_MHz": {"HSE06": -0.8, "DD-PBE0": -0.84, "r²SCAN": -0.83, "PBEsol": -1.0, "PBEsol on the mesh": -0.93}, "principal_values_in_HSE06_MHz": [-4.09, -1.84, -1.51], "axis_of_b_in_HSE06": "0.00 0.84 -0.54"}, {"nucleus": "¹³C", "count": 3, "place_Å": "0.01 -1.78 4.40", "from_the_nearest_atom_with_the_most_spin_Å": 4.74, "neighbours": "4 Si at 1.88 to 1.89 Å", "spin_on_each_atom": {"HSE06": 0.011, "DD-PBE0": 0.013, "r²SCAN": 0.013, "PBEsol": 0.016, "PBEsol on the mesh": 0.015}, "spin_in_its_sphere_in_HSE06": {"s": 0.001, "p": 0.006}, "isotropic_a_MHz": {"HSE06": 2.25, "DD-PBE0": 2.28, "r²SCAN": 2.66, "PBEsol": 2.18, "PBEsol on the mesh": 2.24}, "core's_part_of_a_in_HSE06_MHz": -0.35, "axial_b_MHz": {"HSE06": 0.59, "DD-PBE0": 0.63, "r²SCAN": 0.67, "PBEsol": 0.69, "PBEsol on the mesh": 0.67}, "principal_values_in_HSE06_MHz": [3.43, 1.68, 1.64], "axis_of_b_in_HSE06": "0.00 -0.33 0.94"}, {"nucleus": "¹³C", "count": 3, "place_Å": "3.08 1.78 -3.17", "from_the_nearest_atom_with_the_most_spin_Å": 4.77, "neighbours": "4 Si at 1.88 to 1.90 Å", "spin_on_each_atom": {"HSE06": -0.004, "DD-PBE0": 0.0, "r²SCAN": 0.001, "PBEsol": 0.007, "PBEsol on the mesh": 0.008}, "spin_in_its_sphere_in_HSE06": {"p": -0.004}, "isotropic_a_MHz": {"HSE06": 1.76, "DD-PBE0": 2.14, "r²SCAN": 2.35, "PBEsol": 2.91, "PBEsol on the mesh": 2.67}, "core's_part_of_a_in_HSE06_MHz": 0.31, "axial_b_MHz": {"HSE06": -0.21, "DD-PBE0": -0.19, "r²SCAN": -0.21, "PBEsol": -0.24, "PBEsol on the mesh": -0.25}, "principal_values_in_HSE06_MHz": [2.12, 1.82, 1.35], "axis_of_b_in_HSE06": "0.86 0.50 0.12"}], "agreement_between_methods": {"about": "Each is against HSE06. The overlap is 1 − Σ|s − s′|/Σ(|s| + |s′|) over all atoms, and is 1 where their spins are the same. The counts and the mean are over the shells above that have a principal value of 5 MHz or more in HSE06, and the mean is of the changes' sizes, in the principal value whose axis lies nearest to that of HSE06's largest.", "DD-PBE0": {"overlap_of_the_atoms'_spins": 0.93, "shells_with_the_same_sign_of_a": "5 of 5", "same_strongest_shell": true, "mean_change_in_the_largest_principal_value_percent": 8}, "r²SCAN": {"overlap_of_the_atoms'_spins": 0.91, "shells_with_the_same_sign_of_a": "5 of 5", "same_strongest_shell": true, "mean_change_in_the_largest_principal_value_percent": 17}, "PBEsol": {"overlap_of_the_atoms'_spins": 0.8, "shells_with_the_same_sign_of_a": "5 of 5", "same_strongest_shell": true, "mean_change_in_the_largest_principal_value_percent": 19}}, "host_crystal": {"space_group": "P6_3mc", "primitive_cell_Å": ["3.0779 0.0000 0.0000", "-1.5390 2.6655 0.0000", "0.0000 0.0000 10.0772"], "supercell_matrix": [[0, 4, 0], [2, -1, -1], [-5, -2, 0]], "nearest_image_Å": 12.3}, "run_times": ["a rough start in PBEsol or PBEsol+U, an HSE06 relaxation, and the couplings in HSE06 and then in the three other methods, and in PBEsol on a mesh, in VASP (160 atoms): 8,531 s on 16 vCPUs (AMD EPYC).", "a rough start in PBEsol or PBEsol+U and an HSE06 relaxation of the other state, in VASP (160 atoms): 16,570 s on 16 vCPUs (AMD EPYC)."]}